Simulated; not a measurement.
{"property": "capture of carriers at a defect's level", "host": "monoclinic HfO₂", "formula": "HfO2", "space_group": "P2_1/c", "defect": "Hg on a site of Hf", "symbol": "Hg_Hf", "level": "(-3/-4)", "method": "Every value is calculated by DFT, and not measured, in our plane-wave PAW DFT code. Each is under its method's name: the screened hybrid HSE06; DD-r²SCAN, which is r²SCAN with a share of 1/ε∞ = 0.22 of unscreened exact exchange; the middle-range hybrid HISS; or plain r²SCAN, whose gap is too narrow. The cell has 144 sites, on r²SCAN's lattice, with one mean-value k-point and smooth cutoffs centred on 510 eV (HSE06 and HISS) and 540 eV (DD-r²SCAN and r²SCAN). Each charge's start came from a search of many sites, shapes and spins in r²SCAN and HSE06. HSE06 relaxed those starts. To find two states that a downhill path joins, one charge's structure is then given the other charge and relaxed. Each method relaxed both states at those spins, and followed each along the line through the minima, with closed shells kept unpolarised. Lower electronic states were searched for at both minima's structures, and not at the other points. The points take a looser SCF tolerance than the default, which moved a test's energy by under 0.2 meV. Where the carrier leaves its orbital on the defect, the difference of the two curves is extended as a straight line. Levels have Kumagai and Oba's correction (Phys. Rev. B 89, 195205), and count from that method's own band edges. The ions beyond the cell are added, as a second vibration that a point charge displaces, to the relaxation energies, Huang–Rhys factors, light, barriers and cross-sections. Cross-sections follow Alkauskas, Yan and Van de Walle (Phys. Rev. B 90, 075202), on each method's anharmonic curves. All take HSE06's electron–phonon coupling with the bands within 26 meV of the edge, uncorrected for the cell's charge, and a point charge's Sommerfeld factor at HSE06's harmonic mean mass. That analysis is by our own code. There is no spin–orbit coupling, dispersion term, vibrational entropy or narrowing of the gap by vibrations.", "lab_check": {"result": "This kind missed most of the marks that were set before it was compared with measurements. Only its levels passed. The figures are HSE06's, mostly for Si, Ge and GaN, and no gate oxide or silicon nitride was checked.", "levels": "Passed in HSE06 and DD-r²SCAN, and missed in the other two. 55 of 57 were found, and missed by 0.13 eV on average (10% of the gap), and by up to 0.67. DD-r²SCAN's missed by 0.13, HISS's by 0.18 and r²SCAN's by 0.28. Differences within a host missed by 0.14 eV, which is 90% of their mean size, though those over 0.2 eV had the right sign in 93% of pairs. The only three in oxides (Ga₂O₃ and ZnO) were all about 0.4 eV too shallow (34 to 71% of their depth). HSE06's gaps of GaN and AlN are 8% too narrow, and the other hybrids' 5 to 16% too wide. Oxides' gaps may be further off.", "relaxation_energies": "Missed. 20 were too large by 0.17 eV on average (53% of the measured mean), as an offset and not a factor, and the other hybrids' were larger still. In GaN about 0.07 eV of that comes from how the measured ones are defined. Changes within a host were good to 28%, and those over 0.1 eV had the right sign in 96% of pairs. Ten phonon energies were 37% too low, largely as they leave out the ions beyond the cell.", "light": "Missed. All 16 energies were too low, by 0.45 eV on average (17%; DD-r²SCAN's missed by 12% and HISS's by 11%) and by up to 1.3 in ZnO, though changes over 0.2 eV within a host all had the right sign. Ten widths in GaN were within 11% on average, but their order was unreliable.", "cross_sections": "Missed badly. 30 of 44 got a value. The 16 that release under three times their relaxation energy were off by a median factor of 10, and by up to 10⁵. The other 14 were off by a median factor of about 6,000, and by up to 10¹⁰ or more, nearly all too low, as were all 7 at attractive centres.", "barriers": "Missed. The cross-sections' own had a value for only 11, which missed by 0.02 eV on average, or as much as their size. Of the 16 classical barriers on the curves, 8 were under 0.1 eV, and the rest were 0.12 to 2.3 eV. So a high barrier or a small cross-section here doesn't show that the real capture is slow."}, "known_error": "A random sample, of 69 levels of 25 defects, was repeated in HSE06 in a cell about twice as large, at one k-point. In gaps over 2 eV the levels moved by 0.3% of the gap on average, the relaxation energies by 1.5% of their mean and the barriers by 5% of theirs. In narrower gaps those were 1.3%, 7% and 27%, the last mostly in a few cases. Cross-sections typically moved under twofold, but at worst by over 10⁵ (in Ge). By the later, fuller set of those repeats, about one in nine distances between the minima, and one in seven Huang–Rhys factors, moved by 10% or more. Searching 26 crossings in all coordinates changed their barriers by about 20% of their mean, and lowered 5 by over 0.1 eV. In a small cell, VASP's HSE06 repeated 172 sums of the two relaxation energies to 0.3% of their mean in the wider gaps, and to 0.5% in the narrower. In one more it ended in another electronic state, and was 55% higher. A barrier that rests on an extended curve is rough. Searching 47 defects again, with three times the random moves, found a state that was over 0.1 eV lower at 5 of their 154 stable charges (3%), all in oxides.", "definitions": "Q is the mass-weighted distance along the straight line from the higher charge's minimum (x = 0) to the lower's (x = 1). A charge's relaxation energy is its energy at the other's structure above its own minimum. Its phonon energy is from the cell's curvature along Q about that minimum, and its Huang–Rhys factor counts the phonons in its relaxation. A barrier on the curves is the least classical energy at which the two states meet, with the carrier at its band's edge. Tunnelling or a crossing off the line can make a real activation energy far lower, and a repulsive centre's field adds to it. Marcus's is (released − λ)²/4λ, for the mean relaxation energy λ, where the two are within twofold. A capture is inverted if it releases more than the final charge's relaxation energy. Light's energies are vertical ones, between the level and that band's edge. They're given where they lie in the gap and both charges keep the carrier on the defect, and don't show that it glows. A width is at half height, for a Gaussian. It takes one vibration along the line for all those in the cell, and so is narrower than they would give wherever soft and stiff ones both take part. A cross-section is for direct capture by many phonons alone, into one final structure, and is the coefficient over √(3kT/m), with the density-of-states mass. It leaves out capture through excited or hydrogen-like states, other vibrations, Auger capture and light, so a real one can be far larger. The carrier is taken to be in its band, though many oxides trap holes by themselves. A host's atom between the sites, with an empty site beside it, has sometimes just swung aside by about 1 Å, with its bonds whole. A small v is a vacancy.", "notes_with_values_in_HSE06_unless_they_name_another_method": ["In this host HSE06 traps a hole with no defect, about 0.11 eV from its band's edge. So a defect binds one only by as much as its level is deeper than that.", "Some of these results are doubtful; see the notes after them."], "band_gap_eV": {"HSE06": 5.72, "DD-r²SCAN": 6.58, "HISS": 6.58, "r²SCAN": 4.59}, "level_above_valence_band_eV": {"HSE06": 3.89, "DD-r²SCAN": 4.37, "HISS": 4.6, "r²SCAN": 3.04}, "distance_between_the_minima_u½Å": {"HSE06": 6.57, "DD-r²SCAN": 6.59, "HISS": 6.73, "r²SCAN": 6.26}, "longest_move_of_an_atom_Å": {"HSE06": 0.41, "DD-r²SCAN": 0.41, "HISS": 0.4, "r²SCAN": 0.39}, "part_of_each_relaxation_energy_from_ions_beyond_the_cell_eV": 0.28, "states": [{"charge": -3, "net_spin_μB": 1, "structure_in_HSE06": "One Hg lies 0.99 Å from a 7-fold site of Hf, with 4 O at 2.19 to 2.56 Å. One O lies between the sites, with 3 Hf at 2.03 to 2.45 Å, 3 O at 2.35 to 2.59 Å and 1 Hg at 2.41 Å. A 3-fold site of O is empty, 1.33 Å from the Hg and 1.33 Å from the O. Those two atoms are 2.41 Å apart.", "relaxation_energy_eV": {"HSE06": 1.34, "DD-r²SCAN": 1.39, "HISS": 1.46, "r²SCAN": 1.22}, "phonon_energy_meV": {"HSE06": 14, "DD-r²SCAN": 14, "HISS": 14, "r²SCAN": 13}, "Huang_Rhys_factor": {"HSE06": 81.0, "DD-r²SCAN": 83.0, "HISS": 88.0, "r²SCAN": 73.0}}, {"charge": -4, "net_spin_μB": 0, "structure_in_HSE06": "One Hg lies between the sites, with 5 O at 2.24 to 2.85 Å and 1 Hf at 2.80 Å. One O lies between the sites, with 3 Hf at 2.11 to 2.14 Å and 5 O at 2.34 to 2.67 Å. A 7-fold site of Hf is empty, 1.35 Å from the Hg and 3.19 Å from the O. A 3-fold site of O is empty, 1.17 Å from the Hg and 1.70 Å from the O. The two empty sites are 2.05 Å apart. Those two atoms are 2.78 Å apart. Of the host's other atoms, these have drawn together: O–Hf from 3.73 to 2.88 Å.", "relaxation_energy_eV": {"HSE06": 1.58, "DD-r²SCAN": 1.64, "HISS": 1.68, "r²SCAN": 1.45}, "phonon_energy_meV": {"HSE06": 18, "DD-r²SCAN": 18, "HISS": 18, "r²SCAN": 18}, "Huang_Rhys_factor": {"HSE06": 76.0, "DD-r²SCAN": 78.0, "HISS": 82.0, "r²SCAN": 69.0}}], "electron_capture": {"reaction": "Hg_Hf(-3) + e⁻ → Hg_Hf(-4)", "centre": "repulsive", "energy_released_eV": {"HSE06": 1.83, "DD-r²SCAN": 2.21, "HISS": 1.98, "r²SCAN": 1.54}, "barrier_on_the_curves_eV": {"HSE06": 0.01, "DD-r²SCAN": 0.06, "HISS": 0.01, "r²SCAN": 0.0}, "Marcus's_barrier_eV": {"HSE06": 0.02, "DD-r²SCAN": 0.08, "HISS": 0.03, "r²SCAN": 0.01}, "emitted_light_eV": {"HSE06": 0.25, "DD-r²SCAN": 0.58, "HISS": 0.29, "r²SCAN": 0.09}, "absorbed_light_that_frees_the_carrier_eV": {"HSE06": 3.17, "DD-r²SCAN": 3.6, "HISS": 3.44, "r²SCAN": 2.76}, "doubts_on_the_cross_section": "A point charge overstates the repulsion of so heavy or weakly screened a carrier.", "direct_multiphonon_cross_section_at_300_K_cm²": {"HSE06": 5e-21, "DD-r²SCAN": 1.3e-21, "HISS": 4.7e-21, "r²SCAN": 5.8e-21}, "its_range_among_the_hybrids_in_decades": 0.6, "in_HSE06": {"coupling_eV_per_u½Å": 0.0037, "coupling_taken_at": "Hg_Hf(-4)", "Sommerfeld_factor_at_300_K": 4.6e-06, "coefficient_at_300_K_cm³_per_s": 4.7e-14, "cross_section_cm²": {"150 K": 1.2e-22, "450 K": 2.7e-20}, "its_activation_energy_near_300_K_eV": 0.12}}, "hole_capture": {"reaction": "Hg_Hf(-4) + h⁺ → Hg_Hf(-3)", "centre": "attractive", "energy_released_eV": {"HSE06": 3.89, "DD-r²SCAN": 4.37, "HISS": 4.6, "r²SCAN": 3.04}, "barrier_on_the_curves_eV": {"DD-r²SCAN": "over 2.5", "HISS": "over 2.5"}, "Marcus's_barrier_eV": {"HSE06": 1.01, "DD-r²SCAN": 1.35, "HISS": 1.45, "r²SCAN": 0.55}, "emitted_light_eV": {"HSE06": 2.55, "DD-r²SCAN": 2.98, "HISS": 3.14, "r²SCAN": 1.82}, "its_width_at_0_K_eV": {"HSE06": 0.45, "DD-r²SCAN": 0.46, "HISS": 0.47, "r²SCAN": 0.44}, "absorbed_light_that_frees_the_carrier_eV": {"HSE06": 5.47, "DD-r²SCAN": 6.0, "HISS": 6.28, "r²SCAN": 4.49}, "doubts_on_the_cross_section": "An attractive centre often captures much faster through its hydrogen-like states.", "direct_multiphonon_cross_section_at_300_K_cm²": {"HSE06": "under 1e-24", "DD-r²SCAN": "under 1e-24", "HISS": "under 1e-24", "r²SCAN": 1.2e-22}, "in_HSE06": {"coupling_eV_per_u½Å": 0.0046, "coupling_taken_at": "Hg_Hf(-3)", "Sommerfeld_factor_at_300_K": 60.0}}, "agreement_between_methods": {"the_level_lies": {"in the gap's upper half": "HSE06, DD-r²SCAN, HISS and r²SCAN"}, "the_lower_barrier_on_the_curves_is": {"the electron's": "HSE06, DD-r²SCAN, HISS and r²SCAN"}, "the_electron's_capture_is": {"inverted": "HSE06, DD-r²SCAN, HISS and r²SCAN"}, "the_hole's_capture_is": {"inverted": "HSE06, DD-r²SCAN, HISS and r²SCAN"}, "range_of_λ_among_the_hybrids_as_percent_of_its_mean": 8}, "atoms_in_HSE06": {"orbital_that_takes_the_carrier": "By Löwdin's projections at x = 0.5 and one k-point, which can make like atoms differ, it has 33% on Hg1 (mostly s), 13% on O1 (mostly p), 12% on Hf1 (mostly d), 9% on O2 (mostly p) and 6% on Hf2 (mostly d), and 2% on the half of the atoms that is furthest from the defect.", "bonds_and_near_distances_that_change_most_Å_from_-3_to_-4": ["Hg1–O1 2.415 → 2.781", "Hf3–O1 2.447 → 2.123", "O4–Hf4 3.166 → 2.883", "Hf1–Hg1 3.064 → 2.804", "Hf3–O10 2.281 → 2.497", "O3–Hg1 2.292 → 2.503"], "columns": "atom | place at x = 0, in Å from the defect's middle | move to x = 1, in Å | moments at x = 0 and 1, in μB | Bader charges likewise", "nearest_atoms": ["Hg1 | -0.54 0.84 -0.71 | 0.36 -0.02 -0.10 | 0.32 0.00 | 0.61 0.12", "O1 | 0.18 -0.94 0.76 | 0.09 -0.22 0.33 | 0.18 0.00 | -1.29 -1.36", "Hf1 | 1.47 -1.48 -0.72 | -0.04 0.00 0.04 | 0.07 0.00 | 2.70 2.65", "Hf2 | 1.00 0.68 1.87 | -0.04 0.00 -0.01 | 0.05 0.00 | 2.71 2.68", "O2 | -0.26 2.99 -1.02 | -0.05 0.06 0.00 | 0.10 0.00 | -1.25 -1.28", "O3 | -2.09 -0.41 -1.85 | 0.01 0.01 -0.03 | 0.03 0.00 | -1.34 -1.36", "O4 | -0.27 -0.43 3.00 | -0.09 0.22 0.14 | 0.00 0.00 | -1.33 -1.34", "Hf3 | -1.62 -1.73 2.22 | 0.14 0.07 -0.03 | 0.01 0.00 | 2.77 2.75", "O5 | 2.67 -0.33 0.85 | 0.00 0.00 0.00 | 0.01 0.00 | -1.43 -1.43", "O6 | -0.55 1.88 1.63 | -0.01 0.04 -0.04 | 0.02 0.00 | -1.30 -1.29", "O7 | -0.16 -2.64 -1.17 | -0.07 0.08 0.06 | 0.00 0.00 | -1.36 -1.36", "O8 | -0.64 -3.39 1.56 | -0.08 -0.09 0.02 | 0.01 0.00 | -1.36 -1.36", "O9 | 0.78 -0.81 -2.67 | 0.07 -0.13 -0.13 | 0.05 0.00 | -1.38 -1.37", "O10 | -3.30 -2.91 3.22 | -0.04 -0.03 0.04 | 0.00 0.00 | -1.42 -1.42", "Hf4 | -2.21 1.17 4.92 | 0.02 -0.03 -0.01 | 0.00 0.00 | 2.76 2.77"]}, "curves_in_HSE06": {"columns": "x | Q in u½Å | the cell's energy in eV above its own minimum, of Hg_Hf(-3) | of Hg_Hf(-4). Brackets mark a point that the curve leaves out, as one charge's electrons are changing their state there or before it, and a dash one that wasn't obtained.", "points": ["-1.74 | -11.40 | 2.510 | –", "-1.25 | -8.19 | 1.400 | (3.904)", "-0.81 | -5.31 | 0.593 | (3.110)", "-0.38 | -2.47 | 0.131 | 2.146", "0.00 | 0.00 | 0.000 | 1.296", "0.25 | 1.64 | 0.061 | 0.786", "0.50 | 3.28 | 0.251 | 0.373", "0.75 | 4.92 | 0.579 | 0.099", "1.00 | 6.57 | 1.057 | 0.000", "1.30 | 8.55 | 1.845 | 0.160", "1.58 | 10.36 | 2.788 | 0.616", "1.86 | 12.20 | 3.980 | 1.412", "2.15 | 14.10 | 5.481 | 2.607"]}, "host_crystal": {"primitive_cell_Å": ["5.1136 0.0000 -0.0068", "0.0000 5.1816 0.0000", "-0.8647 0.0000 5.2237"], "supercell_matrix": [[-1, 2, -1], [1, 2, 1], [2, -1, -1]], "nearest_image_Å": 12.4, "means_over_directions_in_r²SCAN": {"optical_permittivity": 4.55, "static_permittivity": 17.6, "mean_longitudinal_optical_phonon_meV": 83}, "masses_of_one_band_and_valley_in_HSE06": {"electron": {"density_of_states": 1.6, "harmonic_mean": 1.3}, "hole": {"density_of_states": 3.1, "harmonic_mean": 2.7}}}, "notes_on_the_results": {"notes_with_values_in_HSE06_unless_they_name_another_method": ["This Hg_Hf(-3) lies 0.09 eV above the lowest that was found at that charge, and so is metastable. The level between the two charges' lowest states is at 3.98 eV from the valence band's edge.", "Hg_Hf(-3) is never the lowest charge (a negative U), by at least 0.96 eV: -2 and -4 are equal at 4.94 eV from the valence band's edge.", "In Hg_Hf(-4), Hg has left its site."]}, "run_times": ["HSE06 relaxation and search for lower electronic states in our DFT code (144 atoms): 33 s on one H100.", "HSE06 relaxation and search for lower electronic states in our DFT code, 3 runs (144 atoms): 38 to 44 s each on one H200.", "HSE06 in our DFT code: both charges' relaxations, the points of both curves, and the searches for lower electronic states (144 atoms): 222 s on one H200.", "HSE06 relaxation of the perfect supercell, and band edges in the primitive cell, in our DFT code (144 atoms): 19 s on one H200.", "HSE06 electron–phonon couplings with the band edges in our DFT code (144 atoms): 159 s on one H200.", "DD-r²SCAN in our DFT code: both charges' relaxations, the points of both curves, and the searches for lower electronic states (144 atoms): 306 s on one H200.", "DD-r²SCAN relaxation of the perfect supercell, and band edges in the primitive cell, in our DFT code (144 atoms): 17 s on one H200.", "HISS in our DFT code: both charges' relaxations, the points of both curves, and the searches for lower electronic states (144 atoms): 262 s on one H200.", "HISS relaxation of the perfect supercell, and band edges in the primitive cell, in our DFT code (144 atoms): 49 s on one H200.", "r²SCAN in our DFT code: both charges' relaxations, the points of both curves, and the searches for lower electronic states (144 atoms): 1,188 s on 32 vCPUs (AMD EPYC).", "r²SCAN relaxation of the perfect supercell, and band edges in the primitive cell, in our DFT code (144 atoms): 20 s on 32 vCPUs (AMD EPYC)."]}